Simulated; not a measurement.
{"formula": "K2B4O7", "space_group": "P-1", "property": "relaxed structure and ground state", "method": {"name": "vdW-DF3-opt2", "program": "VASP 6.6.1", "in_general": "The crystal is relaxed with density functional theory in VASP, a plane-wave PAW code, using vdW-DF3-opt2, a nonlocal van der Waals functional, with spin. DFT starts from a learned potential's guess (PET-MAD or PET-OMat) where that lies near the starting structure, and from the starting structure too where the guess goes far. A few collinear magnetic orders are tried wherever a moment survives, and the relaxation keeps the starting symmetry unless such an order lowers it. All this is at 0 K, for perfectly ordered crystals, without zero-point energy, spin–orbit coupling or a Hubbard U. VASP gives the energies, forces and stresses, and our own optimiser moves the atoms and the cell, with the stress corrected for the finite cutoff."}, "values": {"volume_Å3_per_atom": 11.82, "density_g_per_cm3": 2.52, "formation_energy_eV_per_atom": -2.538, "band_gap_eV": 4.78, "least_direct_gap_eV": 4.82, "magnetic_order": "none"}, "structure": {"cell": {"a": 6.485, "b": 9.539, "c": 10.393, "alpha": 89.45, "beta": 77.2, "gamma": 78.69}, "sites": [["K", "2i", 0.1205, 0.1285, 0.0427], ["K", "2i", 0.1647, 0.5225, 0.126], ["K", "2i", 0.2445, 1.0059, 0.4049], ["K", "2i", 0.2931, 0.6288, 0.504], ["B", "2i", 0.0451, 0.1525, 0.7315], ["B", "2i", 0.1608, 0.3037, 0.5473], ["B", "2i", 0.3138, 0.9107, 0.7279], ["B", "2i", 0.3097, 0.3129, 0.7493], ["B", "2i", 0.3718, 0.8119, 0.1579], ["B", "2i", 0.3768, 0.5558, 0.8139], ["B", "2i", 0.377, 0.3009, 0.3154], ["B", "2i", 0.4492, 0.7799, 0.9058], ["O", "2i", 0.0054, 0.2298, 0.61], ["O", "2i", 0.1555, 0.8748, 0.1817], ["O", "2i", 0.1484, 0.2318, 0.8061], ["O", "2i", 0.1768, 0.0102, 0.6743], ["O", "2i", 0.1715, 0.3255, 0.4142], ["O", "2i", 0.2664, 0.446, 0.834], ["O", "2i", 0.3059, 0.9056, 0.861], ["O", "2i", 0.2948, 0.3545, 0.6114], ["O", "2i", 0.3306, 0.6575, 0.9151], ["O", "2i", 0.3441, 0.2556, 0.1906], ["O", "2i", 0.4622, 0.8135, 0.6378], ["O", "2i", 0.4634, 0.7657, 0.2624], ["O", "2i", 0.4684, 0.4355, 0.2999], ["O", "2i", 0.4958, 0.8051, 0.0325]], "relaxed_in": "vdW-DF3-opt2", "starting_structure": "a measured one from the Crystallography Open Database", "before_relaxation": {"space_group": "P-1", "cell": {"a": 6.484, "b": 9.604, "c": 10.413, "alpha": 89.28, "beta": 77.25, "gamma": 78.75}, "sites": [["K", "2i", 0.1306, 0.1249, 0.0414], ["K", "2i", 0.1639, 0.52, 0.1255], ["K", "2i", 0.2508, 0.9988, 0.4071], ["K", "2i", 0.2876, 0.6257, 0.5026], ["B", "2i", 0.0498, 0.1547, 0.7321], ["B", "2i", 0.1685, 0.3, 0.5461], ["B", "2i", 0.3088, 0.9112, 0.7296], ["B", "2i", 0.3134, 0.3137, 0.7492], ["B", "2i", 0.3668, 0.8075, 0.1562], ["B", "2i", 0.3747, 0.5566, 0.8119], ["B", "2i", 0.3839, 0.2978, 0.3157], ["B", "2i", 0.4431, 0.7772, 0.9055], ["O", "2i", 0.0119, 0.23, 0.6102], ["O", "2i", 0.1519, 0.8687, 0.181], ["O", "2i", 0.1553, 0.2313, 0.8057], ["O", "2i", 0.1762, 0.0121, 0.6775], ["O", "2i", 0.1803, 0.3206, 0.4147], ["O", "2i", 0.2669, 0.4467, 0.8306], ["O", "2i", 0.2982, 0.9015, 0.8621], ["O", "2i", 0.3034, 0.3501, 0.6101], ["O", "2i", 0.329, 0.6545, 0.9134], ["O", "2i", 0.351, 0.2554, 0.1907], ["O", "2i", 0.4554, 0.8167, 0.639], ["O", "2i", 0.4593, 0.7619, 0.2593], ["O", "2i", 0.4749, 0.431, 0.3019], ["O", "2i", 0.4884, 0.8023, 0.0314]]}}, "measured": ["Measured at an unlisted temperature: a = 6.484 Å, b = 9.604 Å, c = 10.413 Å, α = 89.28°, β = 77.25° and γ = 78.75° (Krogh-Moe, Acta Crystallographica B 28, 3089, 1972; COD 2107366). The relaxed volume is 0.9% smaller. In the measured cell, the relaxed fractional coordinates put every atom within 0.08 Å of its measured place."], "notes_on_the_results": {"notes": ["Relaxed K₂B₄O₇: space group P-1, 52 atoms in the primitive cell, 11.82 Å³ per atom, 2.52 g/cm³", "Neighbours: K1 has 8 O (6 at 2.62 to 2.81 and 2 at 3.17 to 3.24 Å) [2 more O at 3.52 to 3.54 Å]. K2 has 9 O at 2.66 to 3.48 Å [3 more O at 3.53 to 3.62 Å]. K3 has 10 O at 2.70 to 3.41 Å and 1 K at 3.37 Å [1 more O at 3.63 Å]. K4 has 8 O at 2.63 to 2.92 Å [1 more O at 3.34 Å]. B1, B4, B7 and B8 have 4 O at 1.44 to 1.51 Å. B2, B3, B5 and B6 have 3 O at 1.36 to 1.39 Å. O1 and O9 have 2 B at 1.38 to 1.51 Å (117 to 121° apart) and 3 K (1 at 2.63 to 2.66 and 2 at 2.97 to 3.32 Å). O2 and O11 have 2 B at 1.38 to 1.51 Å (120 to 136° apart) and 3 K (2 at 2.77 to 2.87 and 1 at 3.24 to 3.41 Å). O3, O4, O5, O7, O8 and O12 have 2 B at 1.36 to 1.50 Å (116 to 129° apart) and 2 K at 2.62 to 3.05 Å. O6 has 2 B at 1.37 and 1.50 Å (127° apart) and 2 K at 2.69 and 3.02 Å. O10 has 2 B at 1.44 and 1.47 Å (110° apart) and 3 K (1 at 2.73, 1 at 2.77 and 1 at 3.30 Å). O13 has 2 B at 1.38 and 1.51 Å (117° apart) and 3 K (1 at 2.72, 1 at 2.81 and 1 at 2.96 Å). O14 has 2 B at 1.37 and 1.45 Å (132° apart) and 1 K at 2.64 Å. The shortest K–B distance is 3.04 Å and K–K 3.25 Å.", "Formation energy: −2.538 eV per atom, from bcc K (space group Im-3m), α-rhombohedral B (space group R-3m) and O₂ molecules.", "Magnetism: no moments survive from a start with parallel spins.", "Band gap (vdW-DF3-opt2): 4.78 eV, indirect, from a point near k = (0.46, 0.37, 0.25) to Γ. The least direct gap is 4.82 eV, at Γ. Here k is in the reciprocal axes of the conventional cell."]}, "run_times": {"this_calculation": ["The learned potential PET-MAD, first guess at the structure, which DFT may not use (52 atoms): 28 s on 4 vCPUs (Intel Xeon).", "VASP, vdW-DF3-opt2 single point, 2 runs (52 atoms): 4.0 min (12 k-points, spin-polarised, light settings) and 25 min (40 k-points) on 32 vCPUs.", "The learned potential PET-OMat, finite-difference Hessian to precondition DFT's relaxation (52 atoms): 23 s on 4 vCPUs (Intel Xeon).", "VASP, vdW-DF3-opt2 relaxation (52 atoms, 12 k-points, 4 steps): 10 min on 32 vCPUs (Intel Xeon).", "VASP, vdW-DF3-opt2 single point with band energies (52 atoms, 18 k-points, bands at 97 k-points): 67 min on 32 vCPUs (AMD EPYC).", "Together these used 56 vCPU-hours."]}}